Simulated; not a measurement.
{"formula": "Mg3Ge6Sb8", "space_group": "P4_332", "property": "core-level binding energy in X-ray photoemission", "of": {"line": "Mg 2p3/2"}, "method": {"name": "HSE06 without the valence electrons' spin–orbit coupling, with a core electron taken out of one atom in a supercell of 68 atoms, and the valence electrons relaxed (ΔSCF)", "program": "dft", "known_error": "In our tests without moments, this calculation in HSE06 missed 25 measured lines of B to Ti by 0.45 eV on average, mostly on the low side."}, "notes": ["The hole leaves the supercell charged. The DFT code adds 0.13 eV for its periodic images, with the electrons' permittivity of 12.7 that it gives in r²SCAN.", "Counted from the valence band's top, an energy tells as much of that top as of the atom's charge, and a spectrum that is counted from the Fermi level would lie higher.", "If the valence band's top is mainly of the p states of Sb, spin–orbit coupling would raise it, and the energy with it, by tenths of an eV.", "The sites of Mg are numbered as the structure lists them, and a value without a site is the mean over its atoms.", "The energies are the calculation's own, with no measured line to set their scale. In the supercell, the DFT code's search for a lower state of the electrons was off. Satellites, vibrations and surfaces are left out.", "The remaining notes are on the crystal's structure and ground state.", "Without spin–orbit coupling, a narrow gap in r²SCAN+rVV10 of a compound of Sb, Te, Hg or Tl can be too wide as well as too narrow.", "With spin–orbit coupling a gap in r²SCAN+rVV10 is usually too narrow, so it needn't be nearer the real one than the gap without."], "caution": "The crystal's structure or ground state is in some doubt; see the notes after the results.", "structure": {"cell": {"a": 12.631}, "sites": [["Mg", "4a", 0.125, 0.125, 0.125], ["Mg", "8c", 0.4909, 0.4909, 0.4909], ["Ge", "24e", 0.0518, 0.3215, 0.4153], ["Sb", "8c", 0.3581, 0.3581, 0.3581], ["Sb", "24e", 0.1081, 0.1288, 0.3633]], "relaxed_in": "r²SCAN+rVV10", "starting_structure": "a calculated one from the Open Quantum Materials Database"}, "values": {"binding_energy_from_the_valence_band_top_eV": 49.54, "binding_energy_from_the_valence_band_top_by_site_eV": {"Mg1": 49.58, "Mg2": 49.53}, "counted_from": "the valence band's top"}, "ground_state": {"method": "r²SCAN+rVV10", "program": "dft", "energy_above_hull_meV_per_atom": 56, "magnetic_order": "none"}, "notes_on_the_results": {"notes": ["The same calculation in plain r²SCAN gives a mean of 51.06 eV. Part of that difference is the core's own, and alike in all of the element's crystals.", "The energies include +0.06 eV, by which a finer search of the k-points moves their zero in the ground state's own functional.", "The remaining notes are on the crystal's structure and ground state.", "The ground state's band edges weren't searched for again with spin–orbit coupling, so its gap with that may be too wide."]}, "run_times": {"this_property": ["HSE06 single point (68 atoms, 4 k-points): 98 s on 16 vCPUs (AMD EPYC).", "r²SCAN DFPT permittivity and Born charges with their ground state (68 atoms, 3×3×3 k-mesh, further k-points of its own for the field's response): 3.1 min on 16 vCPUs (AMD EPYC).", "pydefect, image-charge correction: 1 s on 4 vCPUs (AMD EPYC).", "HSE06 ΔSCF core-level binding energy from a ground state and a spin-polarised core-hole run, 2 runs (68 atoms, 4 k-points): 30 to 38 min each on 32 vCPUs (Intel Xeon).", "r²SCAN+rVV10 single point (68 atoms, 4 k-points): 33 s on 4 vCPUs (Intel Xeon).", "r²SCAN single point (68 atoms, 4 k-points): 57 s on 4 vCPUs (Intel Xeon).", "r²SCAN ΔSCF core-level binding energy from a ground state and a spin-polarised core-hole run, 2 runs (68 atoms, 4 k-points): 1.8 to 2.7 min each on 16 vCPUs (Intel Xeon).", "Together these used 39 vCPU-hours."]}}